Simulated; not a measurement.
{"formula": "Y2Co2AlSn3", "space_group": "Cm", "property": "optical response and colour of a metal", "method": {"name": "r²SCAN", "program": "dft", "known_error": "In our tests on 21 metals, its reflectance near 633 nm missed the measured one by 4 percentage points in the median, but by 19 to 28 in copper, TiN and AuAl₂, and in an earlier test by 38 in VN."}, "notes": ["The spectrum is that of independent particles, without local fields or spin–orbit coupling. The free electrons' damping isn't calculated, but taken as 0.1 eV. The transitions between bands are smeared by 0.1 eV, and their lifetimes, which would smooth peaks and dips, are left out.", "A reflectance is a flat surface's at normal incidence, and the colour is that of its mirror reflection in daylight. They and ε are means over polarisations. The film is free-standing and has that mean ε, and the sunlight is AM1.5G. The sphere is far smaller than the wavelength, and a value for a range is a mean over photon energy.", "The lowest plasmon is taken as the first energy at which ε₁ rises through zero with an ε₂ under 2, or under 5 if that zero is sharp. The strongest peak of energy loss can lie far higher. Over 8 eV ε₁ often grazes zero, so the plasmon can be many eV wide, and another zero could have counted. Its energy hasn't been tested against measurement.", "The remaining notes are on the crystal's structure and ground state.", "r²SCAN puts the magnetic metals Cr, Fe and Co too low in energy beside many of their compounds, so one that has been made can seem unstable, most of all where that element is among its competing phases."], "values": {"unscreened_plasma_energy_of_free_electrons_eV": 3.1, "least_unscreened_plasma_energy_over_polarisations_eV": 2.31, "polarisation_of_plasmon_and_onset": "in the direction in which the crystal conducts best", "lowest_plasmon_eV": 15.23, "interband_onset_eV": null, "reflectance_percent": {"450 nm": 51, "550 nm": 50, "633 nm": 51, "650 nm": 51}, "permittivity_at_633_nm": {"ε1": 6.3, "ε2": 22}, "interband_ε2": {"0.5 eV": 20, "0.75 eV": 18, "1 eV": 22, "1.25 eV": 29, "1.5 eV": 29, "2 eV": 21, "3 eV": 13, "5 eV": 12}, "colour_CIELAB": {"L*": 76, "a*": 1, "b*": 0, "C*": 1}, "sunlight_absorbed_by_an_opaque_piece_percent": 48, "daylight_through_a_10_nm_film_percent": 22, "width_of_hyperbolic_range_eV": 0.0, "absorption_of_a_small_sphere_in_water_um2_per_um3": {"400 to 700 nm": 13, "700 to 1350 nm": 4.3}, "mean_interband_ε2_from_800_to_2500_nm": 24}, "structure": {"cell": {"a": 10.523, "b": 4.186, "c": 7.115, "beta": 89.89}, "sites": [["Y", "2a", 0, 0, 0], ["Y", "2a", 0.1317, 0, 0.516], ["Co", "2a", 0.268, 0, 0.996], ["Co", "2a", 0.8456, 0, 0.5024], ["Al", "2a", 0.7239, 0, 0.8063], ["Sn", "2a", 0.4158, 0, 0.2986], ["Sn", "2a", 0.4155, 0, 0.7074], ["Sn", "2a", 0.7046, 0, 0.1969]], "relaxed_in": "r²SCAN", "starting_structure": "a calculated one from the Open Quantum Materials Database"}, "ground_state": {"method": "r²SCAN", "program": "dft", "energy_above_hull_meV_per_atom": 135, "magnetic_order": "none"}, "notes_on_the_results": {"notes": ["The free electrons' plasma energy is 3.10 eV (3.7 along b, 3.2 along a and 2.3 along c). The plasmon is given for light polarised in the direction in which the crystal conducts best. That polarisation's ε₁ first rises through zero at 0.80 eV, but with an ε₂ of 16 that is too damped to count as a plasmon. The lowest zero that is sharp, or has little loss, is the plasmon at 15.23 eV.", "Up to 8 eV, the mean ε₂ of the transitions between bands has a local peak of 30 at 1.4 eV. For light polarised in the direction in which the crystal conducts best, the ε₂ of the transitions between bands is already over 1 at 0.3 eV, the lowest energy that is looked at, so no onset is given. A clear window, in which it stays under 1 just above the plasmon, is looked for only where the plasmon lies under 5 eV.", "At 633 nm, depending on the polarisation, the reflectance runs from 49 to 54%, a contrast of 5 points.", "The absorption of a small sphere of it in water has no strong, clear peak between 0.5 and 5 eV, but rises to 45 μm² per μm³ by 5 eV. The sphere's plasmon needs ε₁ near −3.5 and a small ε₂.", "From 3.84 eV to 4.92 eV, ε₁ is negative for one polarisation and positive for another, and that is the widest of several such stretches. But to count as hyperbolic it has to be larger in size than ε₂ in both, and no such range is 0.05 eV wide. Within that stretch it comes nearest at 4.44 eV, where ε is −3.1 + 11i at 6° from a and 3.4 + 13i along b."]}, "run_times": {"this_property": ["r²SCAN single point with independent-particle optics (8 atoms, 384 k-points, 117 bands, k·p interpolation between the k-points): 2.5 min on 4 vCPUs (AMD EPYC)."]}}